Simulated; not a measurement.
{"reaction": "AuMe3(CO) → AuMe3 + CO", "what": "Loss of CO from carbonyltrimethylgold as a neutral molecule, in the gas", "ligands": {"Me": "methyl", "CO": "carbonyl"}, "about": "Each species is calculated as one uncharged molecule in vacuum, in its lowest form found, whatever its form in a real solid, liquid or vapour. Molecules are chosen to fill series, and some have never been made.", "series": ["Loss of CO from MMe3(CO) as a neutral molecule, in the gas", "Loss of L from AuMe3L as a neutral molecule, in the gas"], "method": {"program": "The DFT code, in Gaussian basis sets, with all electrons and scalar relativity (X2C).", "structures": "Shapes, conformers and spins were searched with the learned potential OrbMol-v2. The lowest few of each spin were then relaxed in PBE0-D3(BJ), which also gave the harmonic vibrations. That used x2c-TZVPPall on C and H, and the energies' basis on other atoms.", "energies": "Single points on those structures, each with a search for lower electronic states, in x2c-TZVPPall (quadruple zeta from K on) with added diffuse functions, and with no counterpoise correction. Open shells are unrestricted, and so is a singlet where that lowers it. Each species has the spin that is lowest in ωB97M-V, which is the main method. ωB97M(2) is a double hybrid. Its second-order term can fail badly for a partly filled d shell, above all in the first row.", "CCSD(T)": "On restricted Hartree–Fock orbitals, in x2c-TZVPPall, plus MP2's change on going to x2c-QZVPPall with added diffuse functions. Hf to Hg instead have cc-pwCVTZ-PP and cc-pwCVQZ-PP, with core potentials. The valence is correlated, with any shells just under it, and the rest is frozen. It isn't extrapolated to a complete basis.", "thermal_terms": "An ideal gas at 1 bar, of rigid rotors with PBE0-D3(BJ)'s unscaled harmonic vibrations. The entropy of modes under about 100 cm⁻¹ is damped by Grimme's formula. Only one conformer counts, so entropies and free energies of floppy molecules are rough. All the methods share these terms, and the spin–orbit shift.", "charges_and_bond_orders": "Intrinsic charges and spin populations come from the DFT code's own form of intrinsic atomic orbitals, and bond orders are Wiberg–Mayer indices in similar orbitals.", "spin_orbit_coupling": "Its shift is that of self-consistent two-component PBE0, in a triple-zeta basis with spin–orbit core potentials on heavy atoms. A light degenerate radical has its first-order lowering instead, and a free F, Cl or Br atom has its hydride's shift plus that lowering (an atom's from the DFT code's built-in PBE atom)."}, "check_against_measurements": "On 25 measured binding enthalpies of neutral ligands (mostly CO on transition metals, and amines and ethers on group 13), ωB97M-V is off by a mean of 13 kJ/mol (12%), and misses the marks that were set beforehand. Its changes between like molecules are 52% off, and 23 of the 27 clear ones have the right sign. The other methods' mean errors are PBE0-D3(BJ) 14% (a miss), r²SCAN-D4 17% (a miss), ωB97M(2) 27% (a miss), CCSD(T) 9.9% on 18. CCSD(T)'s leaves out 2 cases with a free Cu atom or opposed spins, withheld by a rule made after this check showed that such values can be far off.", "check_of_the_search": "Of 139 random reactions that were searched again, with 2.5 times the effort and other random starts, 0 of 263 species and 2 of 32 saddles came out over 4 kJ/mol lower. The largest fall in a barrier was 41 kJ/mol (13%). The reaction enthalpies moved by a mean of 0.1 kJ/mol (0.04%). That leaves out 1 whose repeat hadn't ended.", "products_less_reactants": {"enthalpy_at_298_K_kJ_per_mol": {"ωB97M-V": 93.4, "PBE0-D3(BJ)": 108.8, "r²SCAN-D4": 116.7, "ωB97M(2)": 101.2, "CCSD(T)": 89.8}, "agreement": "The 5 values agree on its sign. They span 27 kJ/mol, or 29% of ωB97M-V's.", "its_parts_kJ_per_mol": {"ωB97M-V electronic energy": 102.7, "spin–orbit shift": -0.2, "PBE0-D3(BJ) zero-point energy": -12.7, "heating to 298 K": 3.6}, "PBE0-D3(BJ)_entropy_at_298_K_J_per_mol_K": 160, "ωB97M-V_Gibbs_energy_at_1_bar_kJ_per_mol": {"298 K": 46, "500 K": 13, "700 K": -19}, "D3(BJ)_dispersion's_part_of_PBE0's_value_kJ_per_mol": 8.0}, "the_broken_bond_in_PBE0-D3(BJ)": {"ligand": "CO", "distances_Å": {"Au–C": 1.972}, "bond_order": 0.52, "relaxed_force_constant_N_per_m": 202, "ligand's_intrinsic_charge_e": -0.01, "ligand's_Bader_charge_e": 0.05, "electronic_energy_to_part_the_unrelaxed_fragments_kJ_per_mol": 131, "their_relaxation_afterwards_kJ_per_mol": {"the rest": -13, "the ligand": 0}}, "ceilings_on_the_rate": {"method": "A rough ceiling, as no path was searched: the equilibrium constant, times the rate at which the two products would rejoin if every collision of hard spheres 5 Å across did so, and at most kT/h. A barrier to rejoining, a change of spin or the need to line up makes the real rate lower, perhaps by powers of ten. It's the forward rate alone, in the high-pressure limit, so a small molecule at a reactor's pressure can be far slower, and a surface far faster. The rates aren't checked against measurements, and an error of 10 kJ/mol changes one 8-fold at 300 °C. The methods share their entropies, whose error can be tenfold too, and isn't in the spread.", "200 °C": {"log10_of_the_rate_per_s": {"ωB97M-V": 8.0, "PBE0-D3(BJ)": 6.3, "r²SCAN-D4": 5.4, "ωB97M(2)": 7.1, "CCSD(T)": 8.4}, "spread_across_methods_in_powers_of_ten": 3.0, "in_ωB97M-V": {"set_by": "the products' parting", "ΔH_kJ_per_mol": 93, "log10_of_the_prefactor_of_exp(−ΔH/RT)_per_s": 18.2}}, "300 °C": {"log10_of_the_rate_per_s": {"ωB97M-V": 9.7, "PBE0-D3(BJ)": 8.3, "r²SCAN-D4": 7.6, "ωB97M(2)": 9.0, "CCSD(T)": 10.1}, "spread_across_methods_in_powers_of_ten": 2.4, "in_ωB97M-V": {"set_by": "the products' parting", "ΔH_kJ_per_mol": 92, "log10_of_the_prefactor_of_exp(−ΔH/RT)_per_s": 18.1}}, "400 °C": {"log10_of_the_rate_per_s": {"ωB97M-V": 11.0, "PBE0-D3(BJ)": 9.8, "r²SCAN-D4": 9.2, "ωB97M(2)": 10.4, "CCSD(T)": 11.2}, "spread_across_methods_in_powers_of_ten": 2.1, "in_ωB97M-V": {"set_by": "the products' parting", "ΔH_kJ_per_mol": 91, "log10_of_the_prefactor_of_exp(−ΔH/RT)_per_s": 18.0}}}, "species": [{"species": "AuMe3(CO)", "name": "carbonyltrimethylgold", "formula": "C4H9AuO", "spin": "singlet", "spins_tried": ["singlet", "triplet"], "starts_relaxed": {"by the learned potential": 38, "by DFT, until clearly higher": 2}, "in_PBE0-D3(BJ)": {"bonds_to_the_centre": [{"ligand": "Me", "count": 2, "distances_Å": {"Au–C": 2.119}, "bond_order": 0.48, "relaxed_force_constant_N_per_m": 199, "ligand's_intrinsic_charge_e": -0.39}, {"ligand": "Me", "count": 1, "distances_Å": {"Au–C": 2.042}, "bond_order": 0.64, "relaxed_force_constant_N_per_m": 264, "ligand's_intrinsic_charge_e": -0.27}, {"ligand": "CO", "count": 1, "distances_Å": {"Au–C": 1.972}, "bond_order": 0.52, "relaxed_force_constant_N_per_m": 202, "ligand's_intrinsic_charge_e": -0.01}], "angles_degrees": {"C–Au–C": [87, 93, 174, 180]}, "centre's_charge_e": {"intrinsic": 1.06, "Bader": 0.5}, "dipole_moment_D": 1.13, "highest_filled_level_eV": -6.8, "orbital_gap_eV": 4.88, "zero_point_energy_kJ_per_mol": 308.3, "entropy_at_298_K_J_per_mol_K": 411, "strongest_harmonic_infrared_bands_[cm⁻¹,km/mol]": [[519, 59], [2217, 445], [3052, 88], [3143, 45], [3150, 43]], "atoms_Å": "Au 0.000 0.000 0.000; C 0.977 -1.221 -1.431; H 1.755 -0.706 -1.993; H 1.426 -2.065 -0.905; H 0.232 -1.603 -2.129; C -1.133 1.048 1.452; H -2.179 1.039 1.147; H -0.818 2.081 1.600; H -1.043 0.516 2.400; C -1.417 -1.467 0.111; H -2.148 -1.273 -0.677; H -1.922 -1.448 1.075; H -0.967 -2.443 -0.062; C 1.363 1.420 -0.120; O 2.141 2.230 -0.189"}}, {"species": "AuMe3", "name": "trimethylgold", "formula": "C3H9Au", "spin": "singlet", "spins_tried": ["singlet", "triplet"], "starts_relaxed": {"by the learned potential": 22, "by DFT, until clearly higher": 2}, "in_PBE0-D3(BJ)": {"bonds_to_the_centre": [{"ligand": "Me", "count": 2, "distances_Å": {"Au–C": 2.084}, "bond_order": 0.49, "relaxed_force_constant_N_per_m": 219, "ligand's_intrinsic_charge_e": -0.46}, {"ligand": "Me", "count": 1, "distances_Å": {"Au–C": 2.013}, "bond_order": 0.89, "relaxed_force_constant_N_per_m": 255, "ligand's_intrinsic_charge_e": 0.02}], "angles_degrees": {"C–Au–C": [90, 94, 176]}, "centre's_charge_e": {"intrinsic": 0.9, "Bader": 0.42}, "dipole_moment_D": 0.74, "highest_filled_level_eV": -6.49, "orbital_gap_eV": 3.96, "zero_point_energy_kJ_per_mol": 282.2, "entropy_at_298_K_J_per_mol_K": 374, "strongest_harmonic_infrared_bands_[cm⁻¹,km/mol]": [[505, 136], [3008, 46], [3087, 36], [3092, 36], [3118, 40]], "atoms_Å": "Au 0.000 0.000 0.000; C -0.907 1.196 1.446; H -0.396 1.160 2.411; H -0.978 2.241 1.136; H -1.928 0.822 1.597; C 1.737 0.982 0.265; H 1.510 2.037 0.142; H 2.047 0.755 1.282; H 2.440 0.614 -0.476; C 0.785 -1.257 -1.460; H 1.640 -1.835 -1.098; H 1.098 -0.709 -2.353; H 0.007 -1.970 -1.762"}}, {"species": "CO", "name": "carbon monoxide", "formula": "CO", "smiles": "[C-]#[O+]", "spin": "singlet"}], "run_times": ["search over shapes, conformers and spins, with the learned potential OrbMol-v2, 3 runs (2 to 15 atoms): 11 to 73 s each on 4 vCPUs (AMD EPYC, Intel Xeon).", "PBE0-D3(BJ) relaxations and vibrations, in the DFT code, 2 runs (13 to 15 atoms): 143 to 275 s each on 8 vCPUs (AMD EPYC).", "single points in four functionals, with PBE0's charges and bond orders, in the DFT code, 2 runs (13 to 15 atoms): 111 to 156 s each on 8 vCPUs (AMD EPYC).", "PBE0-D3(BJ) relaxations and vibrations, in the DFT code (2 atoms): 6 s on 4 vCPUs (AMD EPYC).", "single points in four functionals, with PBE0's charges and bond orders, in the DFT code (2 atoms): 9 s on 4 vCPUs (AMD EPYC).", "PBE0 single points without and with spin–orbit coupling, in the DFT code, 3 runs (2 to 15 atoms): 3 to 12 s each on 4 vCPUs (AMD EPYC).", "CCSD(T) in a triple-zeta basis, and MP2 in a quadruple-zeta one, in the DFT code, 2 runs (13 to 15 atoms): 94 to 288 s each on 16 vCPUs (AMD EPYC).", "CCSD(T) in a triple-zeta basis, and MP2 in a quadruple-zeta one, in the DFT code (2 atoms): 3 s on 4 vCPUs (AMD EPYC).", "PBE0-D3(BJ) single points of the two unrelaxed fragments, in the DFT code (13 atoms): 17 s on 4 vCPUs (AMD EPYC)."]}